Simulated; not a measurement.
{"formula": "AgVF5", "space_group": "C2/c", "property": "magnetic ground state among collinear orders", "method": {"name": "r²SCAN+U (U = 1 eV on V)", "program": "dft", "known_error": "On oxides and halides with a U in our tests, it told rightly whether a magnet has a net moment or is an antiferromagnet in 158 of 184, missed measured ordered moments by 0.3 μB on average, and gave an order to 10 of 11 that really have none. Its competing phases and elements may have used one too. Put on one zero, their energies agreed within 0.13 meV per atom in nine of ten, but about one magnetic run in fifty ended in another state."}, "notes": ["The moments are spins alone, and a site's is that within a sphere whose radius is about 0.4 of its atom's shortest bond.", "A label such as F3 counts that element's sites, in the structure's order.", "In our tests on five chlorides and bromides, the gap in r²SCAN with a U was up to 1.5 eV too narrow. We have tested no fluoride, whose gap may be several eV too narrow.", "A U can give moments to a compound with one d electron that really has none, as it does the metal SrVO₃, and VO₂, whose ions really pair."], "caution": "Some of these results are doubtful; see the notes after them.", "structure": {"cell": {"a": 8.879, "b": 6.523, "c": 7.658, "beta": 112.26}, "sites": [["Ag", "4e", 0, 0.5201, 0.25], ["V", "4a", 0, 0, 0], ["F", "4e", 0, 0.9609, 0.25], ["F", "8f", 0.0529, 0.2764, 0.5018], ["F", "8f", 0.2089, 0.0678, 0.0999]], "relaxed_in": "r²SCAN+U (U = 1 eV on V)", "starting_structure": "a calculated one from the Open Quantum Materials Database"}, "values": {"magnetic_order": "antiferromagnetic", "kind_of_order_is_decided_in_this_method": false, "net_moment_μB_per_formula_unit": 0.0, "site_moments_μB": {"V": [0.77, -0.77], "F3": [0.03, -0.03]}, "list_of_orders": [{"order": "spins opposed in all of the V–V pairs at 3.83 Å and half at 5.51 Å", "energy_meV_per_magnetic_atom": -1.0}, {"order": "spins opposed in all of the V–V pairs at 3.83 Å and all at 5.51 Å", "energy_meV_per_magnetic_atom": -0.8}, {"order": "the ground state's order (spins opposed in all of the V–V pairs at 3.83 Å and none at 5.51 Å)", "energy_meV_per_magnetic_atom": -0.8}, {"order": "spins opposed in half of the V–V pairs at 3.83 Å and none at 5.51 Å", "energy_meV_per_magnetic_atom": -0.2}, {"order": "parallel spins", "energy_meV_per_magnetic_atom": 0}]}, "ground_state": {"method": "r²SCAN+U", "program": "dft", "energy_above_hull_meV_per_atom": 0}, "notes_on_the_results": {"notes": ["By their coarse meshes of k-points, the list's energies can be several meV off.", "The magnetic order is undecided, since the lowest states are too close to rank with confidence. One of them has a net moment of 1.0 μB per formula unit, and the values are for another. Spins are opposed in all of the V–V pairs at 3.83 Å and in none at 5.51 Å. The spins form alternating (001) layers, 3.5 Å apart. The pairs that F bridges at over 140° are V–F–V at 3.83 Å (165°), all opposed.", "This is the lowest state found from 14 collinear starts. The list's distances and energies, per V, are from rougher runs with fewer k-points, on the structure relaxed from parallel spins. With the full k-points, and relaxed only where that promised a gain, this state lies 0.8 meV per V below parallel spins. Relaxing this order promised next to no gain, so its structure is the one to which the parallel start relaxed. The order that is lowest in the list has no final run to set against this one, so the pattern of the opposed spins is in doubt. The gap depends on the order: in r²SCAN+U and on the same k-points, another state, with a net moment of 1.0 μB per formula unit, has a gap that is 0.19 eV narrower. The list leaves out further states, from 0.0 up.", "The electrons with a U may settle in several states, and this is the lowest that a search found in this cell."]}}